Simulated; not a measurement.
{"formula": "Ca3TaO6", "space_group": "R-3", "property": "surface energy and work function", "of": {"face": "(2 1 -3 1)", "terminations": ["2 O, with Ta at 0.39 Å beneath it as cut", "O, with O at 0.38 Å and CaO2 at 0.59 Å beneath it as cut"]}, "method": {"name": "r²SCAN on a slab", "program": "dft", "known_error": "In our r²SCAN tests on four faces of Fe and Ni, work functions were 0.25 to 1.0 eV too low, and Fe's mean surface energy matched measurement; other magnets' are untested."}, "notes": ["Those differ slightly, which adds to the error of any difference between the runs, and can by itself fail a check.", "The slab was started in the crystal's magnetic order, and no other was tried at the face.", "The surface stress is rough: in our test on one face of a metal, it went from 0.8 to 1.9 N/m with the mesh and the thickness.", "The cut parts a slightly buckled plane of atoms, and a face that ends in the whole plane can have very different values.", "The cut breaks 14.6 Ca–O (2.30 to 2.45 Å) and 3.1 Ta–O (1.99 Å) bonds per nm², for the two new faces together.", "The slab's two sides differ, so its energy and stress are their means, and any pair of numbers is in the order of the terminations.", "The slab is bare and stoichiometric. A learned potential (PET-OMat) chose its cut and starting positions, from which r²SCAN relaxed it, with its middle held. A reconstruction may have been missed, and no other thickness was tried.", "The values leave out spin–orbit coupling.", "The remaining notes are on the crystal's structure and ground state.", "r²SCAN can give a metal moments that are too large, or that the real one lacks, and can choose the wrong order."], "caution": "Some of these results are doubtful; see the notes after them.", "values": {"mean_surface_energy_J_per_m2": 0.67, "work_function_eV": [6.84, 4.27], "mean_tensile_surface_stress_averaged_over_directions_N_per_m": 0.3, "outer_atoms_move_out_from_slab_middle_A": [{"O": {"least": -0.25, "greatest": 0.99}}, {"O": -0.74}]}, "structure": {"cell": {"a": 9.479, "c": 11.057}, "sites": [["Ca", "18f", 0.0396, 0.2688, 0.206], ["Ta", "3a", 0, 0, 0], ["Ta", "3b", 0, 0, 0.5], ["O", "18f", 0.0259, 0.179, 0.892], ["O", "18f", 0.0284, 0.1905, 0.4038]], "relaxed_in": "r²SCAN", "starting_structure": "a calculated one from the Alexandria database", "slab": {"atoms": 80, "thickness_A": 11.9, "surface_cell": {"a": 6.6, "b": 14.56, "gamma": 92.5}}}, "ground_state": {"method": "r²SCAN", "program": "dft", "energy_above_hull_meV_per_atom": 93, "magnetic_order": "ferromagnetic", "kind_of_order_is_decided_in_this_method": false}, "notes_on_the_results": {"notes": ["Relaxing forms new O–O bonds of 1.33 Å.", "It moves O atoms by up to 1.7 Å, so the values are of a face that has rearranged, and may no longer end as it was cut.", "Another cut of this face gives 0.69 J/m², as the mean of its two sides.", "The remaining notes are on the crystal's structure and ground state.", "The magnetic order is undecided, since the lowest states are too close to rank with confidence.", "The crystal's carriers and moments are those of holes in its anions' p bands. A functional without exact exchange spreads such holes too far, and so can a hybrid on the same symmetric structure. A real crystal would probably trap them, on single anions or in bonds between two, and not be a magnetic metal."]}, "run_times": {"this_property": ["The learned potential PET-OMat, first guess at the structure, which DFT may not use (20 atoms): 17 s on 4 vCPUs (AMD EPYC).", "The learned potential PET-OMat, screening and relaxations of candidate slabs, 4 runs: from 76 s (at most 96 atoms, 1 face) to 5.7 min (at most 96 atoms, 12 faces) on 16 vCPUs, summing to 13 min.", "r²SCAN relaxation in a fixed cell (80 atoms, 18 k-points, spin-polarised, cell with vacuum, 9 steps): 21 s on one H100 GPU.", "r²SCAN single point, 3 runs (spin-polarised): from 1.9 min (20 atoms, 792 k-points) to 12 min (80 atoms, 36 k-points, cell with vacuum) on 16 vCPUs (AMD EPYC), summing to 24 min.", "r²SCAN relaxation in a fixed cell (80 atoms, 18 k-points, spin-polarised, cell with vacuum, 18 steps): 2.5 h on 16 vCPUs (AMD EPYC).", "r²SCAN relaxation in a fixed cell, 3 runs (spin-polarised, cell with vacuum): from 5.0 min (40 atoms, 36 k-points, 10 steps) to 8.1 min (40 atoms, 36 k-points, 15 steps) on 16 vCPUs (AMD EPYC), summing to 21 min.", "r²SCAN single point, 5 runs (spin-polarised): from 1.7 min (20 atoms, 756 k-points) to 6.2 min (40 atoms, 81 k-points, cell with vacuum) on 16 vCPUs (AMD EPYC), summing to 20 min.", "Together these used 62 vCPU-hours and 21 s of an H100.", "These runs were for 5 cuts of its faces together."]}}